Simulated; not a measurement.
{"formula": "Ba2Cu2O5", "space_group": "Pna2_1", "property": "Bader charges", "method": {"name": "r²SCAN, with Bader's analysis of the density", "program": "our DFT code", "known_error": "In our tests on over 100 crystals, our DFT code's and VASP's mean charges of an element differed by 0.01 e in the median, and by about 0.3 e at most, in perchlorates, where our DFT code's match a calculation with all the electrons."}, "notes": ["Sites are numbered by element in the order of the structure's list, and are given only where an element's atoms differ by 0.05 e or more.", "A Bader charge is not an oxidation state: in a salt it's usually smaller, and in an alloy it also counts how the atoms share the space.", "Our own script averages the atoms' charges, and gives any maximum of the density on a bond between two like atoms of a non-metal or metalloid to those atoms.", "The remaining notes are on the crystal's structure and ground state.", "In our tests on oxides and fluorides of Cu or Ag that is beyond divalent, the gap in r²SCAN was typically 45 to 65% narrower than HSE06's, which may itself be too wide."], "caution": "The crystal's structure or ground state is in some doubt; see the notes after the results.", "values": {"mean_charges_e": {"Ba": 1.59, "Cu": 1.22, "O": -1.12}, "charges_of_unlike_sites_e": {"O1": -1.21, "O2": -1.05, "O3": -1.08, "O4": -1.06, "O5": -1.21}, "mean_basin_volumes_Å3": {"Ba": 25.8, "Cu": 11.8, "O": 15.4}}, "structure": {"cell": {"a": 10.596, "b": 4.125, "c": 13.91}, "sites": [["Ba", "4a", 0.0434, 0.1818, 0], ["Ba", "4a", 0.2088, 0.171, 0.3227], ["Cu", "4a", 0.0126, 0.3406, 0.708], ["Cu", "4a", 0.2346, 0.1569, 0.6188], ["O", "4a", 0.044, 0.6642, 0.331], ["O", "4a", 0.0819, 0.3274, 0.5865], ["O", "4a", 0.1255, 0.4425, 0.1624], ["O", "4a", 0.164, 0.1617, 0.7405], ["O", "4a", 0.2085, 0.672, 0.9964]], "relaxed_in": "r²SCAN", "starting_structure": "a calculated one from the Materials Project"}, "ground_state": {"method": "r²SCAN", "program": "our DFT code", "energy_above_hull_meV_per_atom": 28, "magnetic_order": "none"}, "notes_on_the_results": {"notes": ["The remaining notes are on the crystal's structure and ground state.", "Learned potentials relaxed some other structures of this formula and put them higher, and DFT didn't calculate them, so one may still be lower."]}, "run_times": {"this_property": ["Our DFT code, r²SCAN single point with Bader charges (36 atoms, 72 k-points): 46 s on 16 vCPUs (AMD EPYC)."]}}